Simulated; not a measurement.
{"formula": "CaSb3", "space_group": "P-1", "property": "band gap", "method": {"name": "HSE06, without phonons or spin–orbit coupling, but for the values that name the coupling", "program": "dft", "known_error": "In our tests HSE06 closed several narrow gaps, of up to 0.3 eV, and an optical one of 0.75 eV. A zero can also be false where the real crystal has a lower symmetry."}, "caution": "The crystal's structure or ground state is in some doubt; see the notes after the results.", "structure": {"cell": {"a": 6.346, "b": 6.401, "c": 6.418, "alpha": 81.65, "beta": 70.11, "gamma": 77.24}, "sites": [["Ca", "2i", 0.1638, 0.1987, 0.0858], ["Sb", "2i", 0.2582, 0.0779, 0.5622], ["Sb", "2i", 0.264, 0.5262, 0.5307], ["Sb", "2i", 0.3067, 0.6666, 0.0788]], "relaxed_in": "r²SCAN+rVV10", "starting_structure": "a calculated one, made by putting other elements into a structure from the Materials Project or the Crystallography Open Database and relaxing it with the learned potential PET-OMat"}, "values": {"band_gap_eV": 0.0, "band_gap_with_spin_orbit_eV": 0.0}, "ground_state": {"method": "r²SCAN+rVV10", "program": "dft", "energy_above_hull_meV_per_atom": 15, "band_gap_eV": 0.0, "band_gap_with_spin_orbit_eV": 0.0, "magnetic_order": "none"}, "notes_on_the_results": {"notes": ["The valence and conduction bands overlap, by at least 0.07 eV.", "When HSE06 is made self-consistent with spin–orbit coupling, any gap is still under 0.05 eV.", "The remaining notes are on the crystal's structure and ground state.", "Learned potentials relaxed some other structures of this formula and put them higher, and DFT didn't calculate them, so one may still be lower.", "The ground state's bands, in r²SCAN+rVV10, touch or overlap only slightly, and that functional can close a real gap."]}, "run_times": {"this_property": ["HSE06 single point with band energies (8 atoms, 80 k-points, bands at 11 k-points): 28 s on 16 vCPUs (Intel Xeon).", "HSE06+SOC single point with band energies (8 atoms, 80 k-points, bands at 2 k-points): 2.5 min on 32 vCPUs (AMD EPYC).", "Together these used 86 vCPU-minutes."]}}